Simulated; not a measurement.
{"formula": "Ag2ZnSiO4", "space_group": "I-4", "property": "effective masses", "method": {"name": "r²SCAN without spin–orbit coupling or phonons, as the bare bands' conductivity masses, averaged over each edge's carriers at 300 K", "program": "The DFT code and BoltzTraP2 26.3.1"}, "notes": ["A carrier's mass is the harmonic mean over directions.", "The distance to the next band is the least at one k-point, among the states within 0.1 eV of the edge.", "Coordinates of k are in the reciprocal axes of the conventional cell.", "The remaining notes are on the crystal's structure and ground state.", "r²SCAN puts Cu's and Ag's filled d levels too high, so such a compound's gap is typically 0.8 to 1.5 eV too narrow, and can close."], "caution": "Some of these results are doubtful; see the notes after them.", "structure": {"cell": {"a": 4.996, "c": 8.273}, "sites": [["Ag", "2a", 0, 0, 0], ["Ag", "2c", 0, 0.5, 0.25], ["Zn", "2b", 0, 0, 0.5], ["Si", "2d", 0, 0.5, 0.75], ["O", "8g", 0.152, 0.2773, 0.6376]], "relaxed_in": "r²SCAN", "starting_structure": "a calculated one from the Alexandria database"}, "values": {"electron_mass_mₑ": 0.34, "electron_masses_by_direction_mₑ": {"in the ab plane": 0.33, "along c": 0.36}, "electron_density_of_states_mass_mₑ": 0.33, "effective_density_of_conduction_states_at_300_K_per_cm3": 4.8e+18, "conduction_bottom_at": "Γ", "distance_to_the_next_conduction_band_eV": 4.99, "hole_mass_mₑ": 3.2, "hole_masses_by_direction_mₑ": {"in the ab plane": 2.5, "along c": 6.4}, "hole_density_of_states_mass_mₑ": 9.3, "effective_density_of_valence_states_at_300_K_per_cm3": 7.1e+20, "valence_top_at": "near k = (0.58, 0.09, 0)", "distance_to_the_next_valence_band_eV": 0.09}, "ground_state": {"method": "r²SCAN", "program": "dft", "energy_above_hull_meV_per_atom": 13, "magnetic_order": "none"}, "notes_on_the_results": {"notes": ["The gap of these bands, 0.89 eV, is well under HSE06's with spin–orbit coupling, 2.06, so their edges may be other states than the real ones, or have other shapes."], "on_the_method": {"known_error": "We have no test on bands as narrow as its holes', whose masses depend strongly on the functional, and whose real carriers often hop as small polarons."}}, "run_times": {"this_property": ["r²SCAN single point with band energies, 2 runs (8 atoms, 245 k-points): 9 s (bands at 1 k-point) and 18 s (bands at 87 k-points) on 4 vCPUs (AMD EPYC).", "r²SCAN single point with band energies, 4 runs (8 atoms, 245 k-points): from 9 s (bands at 261 k-points) to 11 s (bands at 320 k-points) on 16 vCPUs (AMD EPYC), summing to 41 s.", "BoltzTraP2, band interpolation and Boltzmann transport (8 atoms, 4 bands, 607 irreducible k-points): 9 s on 4 vCPUs (Intel Xeon).", "Together these used 13 vCPU-minutes."]}}